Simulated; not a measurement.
{"material": "amorphous Fe₆₁Y₂₁Si₁₈", "nominal_atomic_percent": {"Fe": 61.0, "Si": 18.0, "Y": 21.0}, "how_its_cells_were_made": "The learned potential PET-OMat-S 1.0 cooled 4 melts of about 100 atoms (starting temperature 1900 to 2000 K) at 21 to 22 K/ps, with its pressure corrected to DFT's, to 45% of their starting temperature, and then to 300 K in a few ps. VASP, in r²SCAN at one k-point, with collinear spin from a ferromagnetic start, then relaxed each glass's atoms and volume at 0 K. So fast a quench leaves more disorder than a real glass has, and the composition may really crystallise or unmix.", "cell": "Number 4 of 4. One cell's values scatter about the glass's.", "atoms_in_the_cell": {"Fe": 62, "Si": 18, "Y": 22}, "structure": {"method": "A learned potential's quench, relaxed in r²SCAN by VASP.", "cubic_cell_side_angstrom": 11.829, "positions_angstrom": {"Fe": [[6.12, 7.53, 2.8], [6.21, 3.72, 0.73], [3.16, 10.31, 3.8], [8.7, 6.65, 10.2], [1.97, 0.27, 8.4], [3.89, 0.54, 7.02], [6.49, 10.89, 5.8], [7.45, 8.23, 6.6], [10.48, 5.64, 11.47], [5.91, 9.96, 10.09], [3.63, 8.14, 7.12], [3.62, 3.31, 1.41], [1.37, 2.6, 2.35], [7.45, 4.97, 8.7], [5.65, 6.74, 7.68], [11.25, 5.59, 6.87], [4.35, 11.12, 1.95], [9.38, 11.38, 1.48], [1.49, 9.6, 6.85], [6.4, 3.35, 10.0], [0.89, 10.25, 9.67], [3.94, 0.34, 9.98], [5.38, 1.61, 1.93], [5.3, 8.23, 5.18], [7.13, 7.93, 9.0], [7.7, 8.55, 4.16], [11.03, 9.96, 6.0], [5.82, 9.36, 0.88], [1.7, 6.67, 7.01], [7.81, 1.69, 0.08], [10.09, 4.85, 9.19], [6.97, 11.71, 1.87], [5.67, 9.36, 7.54], [1.4, 4.7, 1.17], [9.28, 3.97, 7.08], [2.71, 8.06, 5.02], [3.58, 10.32, 8.45], [0.66, 2.25, 0.14], [0.22, 7.67, 5.47], [8.64, 2.6, 9.28], [10.57, 1.7, 1.44], [5.9, 10.09, 3.5], [6.91, 0.86, 9.91], [11.51, 3.43, 5.96], [11.18, 2.61, 3.69], [5.55, 11.64, 11.78], [3.94, 5.84, 6.18], [8.18, 4.41, 11.17], [8.23, 11.14, 3.77], [9.72, 7.87, 5.91], [4.16, 8.51, 2.43], [7.97, 9.39, 1.8], [0.35, 4.3, 10.83], [5.9, 5.11, 2.54], [3.71, 5.77, 1.62], [8.81, 6.43, 7.57], [3.31, 6.13, 8.65], [4.78, 2.07, 8.74], [4.39, 0.33, 4.68], [3.21, 1.02, 0.52], [7.88, 10.9, 11.51], [10.92, 4.04, 1.68]], "Si": [[4.19, 6.4, 3.88], [1.6, 0.45, 10.76], [4.52, 8.17, 9.33], [0.94, 5.14, 8.72], [8.74, 10.03, 5.71], [11.25, 6.4, 1.73], [6.52, 0.86, 4.13], [0.97, 9.75, 4.44], [10.17, 3.08, 11.27], [5.77, 11.61, 8.22], [7.63, 8.57, 11.25], [11.54, 11.2, 7.87], [2.11, 8.41, 8.87], [4.0, 10.21, 5.98], [3.07, 1.07, 2.9], [5.17, 2.0, 11.37], [5.03, 4.5, 8.33], [10.35, 0.39, 3.47]], "Y": [[9.63, 1.04, 6.17], [1.25, 0.7, 5.28], [1.48, 5.05, 4.17], [10.34, 8.99, 3.28], [10.53, 8.85, 11.76], [1.67, 7.86, 2.42], [8.47, 10.4, 8.53], [3.21, 9.79, 11.48], [10.42, 0.26, 10.66], [10.04, 5.46, 4.36], [4.49, 3.26, 4.13], [11.67, 2.4, 8.66], [1.68, 6.78, 11.16], [2.65, 3.37, 7.06], [8.25, 2.76, 2.84], [0.82, 11.39, 1.73], [6.61, 2.32, 6.87], [5.6, 6.24, 11.11], [11.11, 7.92, 8.45], [6.85, 5.71, 5.33], [8.29, 6.37, 1.46], [3.0, 3.57, 10.45]]}}, "density": {"method": "The volume that VASP's r²SCAN gave after the learned potential's quench.", "known_error": "Against 31 measured amorphous metals it was 3% high on average, and its root-mean-square error in a change was 9%.", "g_per_cm3": 5.94}}